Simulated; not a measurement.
{"formula": "Y2Rh2Ge", "space_group": "C2/c", "property": "relaxed structure and formation energy", "method": {"name": "r²SCAN", "program": "dft", "known_error": "On alloys and other crystals with few anions or none in our tests, it missed measured formation enthalpies by 0.05 eV per atom and volumes by 1.5% on average. Its competing phases and elements may have used one too. Put on one zero, their energies agreed within 0.13 meV per atom in nine of ten, but about one magnetic run in fifty ended in another state."}, "notes": ["A learned potential took the relaxation's first steps, and DFT finished it. No distortion of lower symmetry was looked for, except any that an order of spins or orbitals brings, so the crystal may be unstable against one.", "The hull is built from a list of measured and predicted phases of these elements, in the same method. Most of those were relaxed by a learned potential and then loosely by DFT, which in a few left the potential's cell as it was.", "In our tests the cohesive energies of 22 transition metals missed by 0.4 eV per atom on average, and a compound carries its elements' errors in proportion.", "The states at the Fermi level are averaged over about 0.1 eV.", "The formation energy is relative to hcp Y (ferromagnetic in r²SCAN, unlike the real metal; the moments lower that metal by about 40 meV per Y atom), fcc Rh and diamond Ge.", "Our list of phases has no other structure of this formula, so none was compared."], "structure": {"cell": {"a": 9.912, "b": 5.386, "c": 7.635, "beta": 103.61}, "sites": [["Y", "8f", 0.1479, 0.1462, 0.1493], ["Rh", "8f", 0.1307, 0.368, 0.5018], ["Ge", "4e", 0, 0.6471, 0.25]], "relaxed_in": "r²SCAN", "before_relaxation": {"source": "a calculated one from the Alexandria database", "space_group": "C2/c", "cell": {"a": 9.951, "b": 5.443, "c": 7.659, "beta": 103.45}, "sites": [["Y", "8f", 0.1475, 0.1436, 0.1494], ["Rh", "8f", 0.1315, 0.3691, 0.5008], ["Ge", "4e", 0, 0.6493, 0.25]]}}, "values": {"formation_energy_eV_per_atom": -0.94, "energy_above_hull_meV_per_atom": 42, "cohesive_energy_eV_per_atom": 5.54, "band_gap_eV": 0.0, "states_at_fermi_level_per_eV_per_atom": 0.65, "unenhanced_sommerfeld_coefficient_mJ_per_K2_per_mol_of_atoms": 1.52, "density_g_per_cm3": 7.65, "volume_Å3_per_atom": 19.81, "magnetic_order": "none", "dimensions_of_bonding": 3, "is_polar": false, "nearest_neighbours_Å": {"Rh–Ge": 2.54, "Y–Rh": 2.84}, "neighbours": {"Y": "6 Rh at 2.84 to 3.10 Å, 4 Ge (1 at 3.24, 2 at 3.25 and 1 at 3.39 Å) and 5 Y (2 at 3.50, 1 at 3.57 and 2 at 3.62 Å)", "Rh": "2 Ge at 2.54 Å, 2 Rh at 2.69 and 2.95 Å and 6 Y at 2.84 to 3.10 Å", "Ge": "4 Rh at 2.54 Å and 8 Y (2 at 3.24, 4 at 3.25 and 2 at 3.39 Å) [distorted icosahedron]"}, "lowest_mixture_of_other_formulas": [{"formula": "Y4Rh4Ge3", "space_group": "C2/c", "share_of_atoms": 0.733, "formation_energy_eV_per_atom": -1.022, "structure_is_by_analogy": true}, {"formula": "YRh", "space_group": "Pm-3m", "share_of_atoms": 0.267, "formation_energy_eV_per_atom": -0.874, "structure_is_from": "the Materials Project"}], "energy_above_that_mixture_meV_per_atom": 42}, "notes_on_the_results": {"notes": ["The relaxed crystal is itself among the listed phases, one from Alexandria.", "No lower state came from starting with parallel or opposed spins."]}, "run_times": {"relaxation_and_ground_state": ["The learned potential PET-MAD, first guess at the structure, which DFT may not use (10 atoms): 12 s on 4 vCPUs (AMD EPYC).", "r²SCAN single point, 2 runs (10 atoms): 14 s (192 k-points, light settings) and 23 s (64 k-points, spin-polarised) on 4 vCPUs (AMD EPYC).", "r²SCAN single point, 9 runs: from 9 s (10 atoms, 192 k-points, spin-polarised, light settings) to 24 s (20 atoms, 96 k-points, spin-polarised, light settings) on 16 vCPUs (AMD EPYC), summing to 2.1 min.", "r²SCAN relaxation (10 atoms, 200 k-points, 7 steps): 17 s on 16 vCPUs (AMD EPYC).", "r²SCAN single point with band energies (10 atoms, 240 k-points, bands at 320 k-points): 22 s on 16 vCPUs (AMD EPYC).", "Together these used 48 vCPU-minutes."]}}